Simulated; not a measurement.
{"formula": "Pd8AuGa2", "space_group": "Immm", "property": "Bader charges", "method": {"name": "r²SCAN, with Bader's analysis of the density", "program": "our DFT code", "known_error": "In our tests on over 100 crystals, our DFT code's and VASP's mean charges of an element differed by 0.01 e in the median, and by about 0.3 e at most, in perchlorates, where our DFT code's match a calculation with all the electrons."}, "notes": ["Sites are numbered by element in the order of the structure's list, and are given only where an element's atoms differ by 0.05 e or more.", "A Bader charge is not an oxidation state: in a salt it's usually smaller, and in an alloy it also counts how the atoms share the space.", "Our own script averages the atoms' charges, and gives any maximum of the density on a bond between two like atoms of a non-metal or metalloid to those atoms.", "Electrons between the atoms, as in an electride, count as an atom's unless the density has a maximum there.", "The values leave out spin–orbit coupling."], "structure": {"cell": {"a": 4.047, "b": 6.912, "c": 12.071}, "sites": [["Pd", "4g", 0, 0.3048, 0], ["Pd", "4i", 0, 0, 0.1529], ["Pd", "8l", 0, 0.2186, 0.339], ["Au", "2b", 0, 0.5, 0.5], ["Ga", "4j", 0.5, 0, 0.3088]], "relaxed_in": "r²SCAN", "starting_structure": "a calculated one from the Alexandria database"}, "values": {"mean_charges_e": {"Pd": -0.15, "Au": -0.2, "Ga": 0.7}, "charges_of_unlike_sites_e": {"Pd1": -0.12, "Pd2": -0.09, "Pd3": -0.2}, "mean_basin_volumes_Å3": {"Pd": 16.1, "Au": 17.2, "Ga": 11.3}}, "ground_state": {"method": "r²SCAN", "program": "our DFT code", "energy_above_hull_meV_per_atom": 25, "magnetic_order": "none"}, "notes_on_the_results": {"notes": ["The remaining notes are on the crystal's structure and ground state.", "Another structure of this formula, one from Alexandria in space group C2/m, lies 17 meV per atom below the crystal."]}, "run_times": {"this_property": ["Our DFT code, r²SCAN single point with Bader charges (11 atoms, 480 k-points): 42 s on 4 vCPUs (Intel Xeon)."]}}